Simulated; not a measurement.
{"property": "the formation energy and dipole of a step, from a vicinal face", "crystal": "fcc Rh", "terrace": "(100)", "step": "the step along [010]", "vicinal_face": "(701)", "PBEsol_sizes_ang": {"terraces' width": 13.21, "step's period": 3.77, "step's height": 1.89}, "series": ["The step along [010] on Rh(100), by the terraces' width", "The step along [010] between (100) terraces, on the (701) faces of fcc crystals, by the crystal"], "method": "Plane-wave PAW DFT in VASP 6.6.1, in r²SCAN+rVV10, PBEsol, RPBE and LDA, with the dataset Rh (made for PBE), a cutoff of 400 eV and 0.3 eV of first-order Methfessel–Paxton smearing, from which the energies are extrapolated to none. In rVV10, b is 11.95. PBEsol relaxed the atoms, keeping their symmetry, until no force passed 0.009 eV/Å, with rough real-space projectors and 16 k-points in the whole zone. Each method's energy is a single point on that structure, stretched to the method's own bulk lattice, on 80 k-points in PBEsol and as dense a mesh in the others. Each slab's energy includes a small correction for the truncation of its Ewald sum. The runs have no spin. There is no spin–orbit, zero-point or thermal term. No reconstruction was tried, though some real faces and edges have one.", "definitions": "A vicinal face is a regular staircase of terraces and steps, each one layer high. The step's energy is the face's energy less that of its terraces, for each period or length of step, so it includes the steps' interaction at this spacing. The terraces' part is read from a straight line through the energies of relaxed flat slabs of 4 to 14 layers, whose single points have 1764 k-points, at as many Rh atoms for the area projected on the terrace. That fit, and the mean that gives the terrace's work function, weight the thicker slabs more. The dipole is the fall in the work function from the flat terrace's, times the face's area for each period of step and the vacuum's permittivity, and is positive with its positive end outward. Each slab was cut from the bulk crystal with a centre of inversion, so that its two faces are alike, and no atom is held. Lengths are in Å, and atoms are listed from the outermost in. Neighbours are those within 3.20 Å as cut. An atom's move and the mean change in its distances to them are from the slab as cut. Its d centre is the mean energy of its filled d states, relative to the Fermi level.", "known_errors": "This method missed our check against 13 measured step energies, some of which are free energies at high temperature. r²SCAN+rVV10's median error was 17% (PBEsol 11%, LDA 14%, RPBE 41%), within our mark of 20%, but only 61% of clearly different pairs came in the right order, where we asked for 80%. Its eight values on Cu, Ag, Pt and Pb were all within 20%, and two on TiN(100) within 31%. On Nb(110) it was five times the measured value, whose surface probably held oxygen. Its dipoles were 28% under the measured one on Cu(111), and 76% under on Pt(111). In PBEsol tests, steps' energies on Cu(111), Cu(100), Ru(0001), Mo(110) and Ir(111) stayed within ±1.5% in slabs 16 to 24 Å thick. Al's were up to 17% higher at 18 Å than at 24 Å with a denser k-mesh and wider smearing, and their dipoles were up to 3.5 times as large, or of the other sign. From 24 to 36 Å, four of Al's then stayed within ±3%, though their dipoles still moved by 10 to 28%. One on Ir(110) varied by ±9% from 18 to 30 Å, one on Pb(100) by ±10% from 18 to 24 Å, and one on Pb(111) by ±13% from 18 to 36 Å. On wide terraces of Cu and Ag, a k-mesh 1.7 times as dense each way moved them by 1 to 3%. Relaxing in each method moved those on Cu, Ru, Mo and TiN(100) by at most 0.5%. None of 13 steps found a lower structure when shaken in a cell twice as long.", "step_energy_meV_per_period": {"r²SCAN+rVV10": 452, "PBEsol": 474, "RPBE": 353, "LDA": 507}, "step_energy_meV_per_ang": {"r²SCAN+rVV10": 119.1, "PBEsol": 125.6, "RPBE": 91.9, "LDA": 135.1}, "agreement": "The methods agree on its sign, and their range is 34% of their mean.", "changes_in_PBEsol's_energy_per_period_in_numerical_checks": {"a slab about 13 Å thick in place of 18": "-4 meV (1%)", "a k-mesh about 1.25 times as coarse each way": "-5 meV (1%)", "the two flat slabs of the nearest thicknesses in place of the line through all": "+15 meV (3%)"}, "trial_with_spin": "In r²SCAN+rVV10, on the relaxation's k-mesh and begun with 1 μB on each transition-metal atom, the thinner slab kept up to 0.56 μB on an atom, and changed in energy by -4 meV for each period of step, with its terrace and all that lies beneath.", "vicinal_face's_surface_energy_J_per_m2": {"r²SCAN+rVV10": 3.13, "PBEsol": 2.969, "RPBE": 2.237, "LDA": 3.176}, "vicinal_face's_work_function_eV": {"r²SCAN+rVV10": 5.0, "PBEsol": 5.04, "RPBE": 4.73, "LDA": 5.3}, "step_dipole_debye_per_period": {"r²SCAN+rVV10": 0.252, "PBEsol": 0.239, "RPBE": 0.223, "LDA": 0.234}, "change_in_PBEsol's_dipole_on_the_thinner_slab": "+0.012 debye (5%)", "in_PBEsol": {"missing_neighbours_per_period_beyond_the_terraces'": 2.0, "estimate_from_the_terrace's_energy_and_square_roots_of_neighbour_counts_meV_per_period": 706, "fall_in_the_step's_energy_by_relaxation_meV_per_period": 94, "slab": {"face": "(701)", "atoms": {"Rh": 67}, "thickness_in_the_terrace's_layers": 9.6, "cell_ang": [[3.774, 0.0, 0.0], [0.0, 13.343, 0.0], [0.0, 0.0, 29.6]], "upper_face's_atoms_that_lack_neighbours": ["Rh at 1.89 8.22 23.47; 6 neighbours; moved by +0.00 -0.05 -0.14; bonds -2.7%; d centre -2.18 eV", "Rh at 0.00 6.41 23.23; 8 neighbours; moved by +0.00 +0.00 -0.11; bonds -1.6%; d centre -2.47 eV", "Rh at 1.89 4.56 22.99; 8 neighbours; moved by +0.00 +0.03 -0.09; bonds -1.1%; d centre -2.40 eV", "Rh at 0.00 2.67 22.73; 8 neighbours; moved by +0.00 +0.01 -0.07; bonds -1.0%; d centre -2.37 eV", "Rh at 1.89 0.81 22.47; 8 neighbours; moved by +0.00 +0.01 -0.07; bonds -1.1%; d centre -2.40 eV", "Rh at 0.00 12.29 22.21; 8 neighbours; moved by +0.00 +0.01 -0.06; bonds -1.1%; d centre -2.41 eV", "Rh at 1.89 10.40 21.99; 9 neighbours; moved by +0.00 +0.00 -0.01; bonds -0.8%; d centre -2.61 eV", "Rh at 0.00 8.57 21.77; 11 neighbours; moved by +0.00 +0.03 +0.03; bonds -0.8%; d centre -3.00 eV"]}}, "terrace's_surface_energy_J_per_m2": {"r²SCAN+rVV10": 3.018, "PBEsol": 2.847, "RPBE": 2.15, "LDA": 3.044}, "terrace's_work_function_eV": {"r²SCAN+rVV10": 5.19, "PBEsol": 5.22, "RPBE": 4.89, "LDA": 5.48}, "bulk_lattices_ang": {"r²SCAN+rVV10": {"a": 3.795}, "PBEsol": {"a": 3.774}, "RPBE": {"a": 3.848}, "LDA": {"a": 3.754}}, "doubts": ["Some of these results are doubtful; see the notes after them."], "notes_on_the_results": {"doubts": ["In r²SCAN+rVV10, spin lowers the thinner slab by 4 meV for each period of step, so that method's values, which are without spin, aren't of its lowest state. The other methods weren't tried with spin."]}, "run_times": ["r²SCAN+rVV10 fit of a bulk lattice, in VASP (1 atoms): 94 s on 16 vCPUs (AMD EPYC).", "PBEsol fit of a bulk lattice, in VASP (1 atoms): 28 s on 16 vCPUs (Intel Xeon).", "RPBE fit of a bulk lattice, in VASP (1 atoms): 28 s on 16 vCPUs (AMD EPYC).", "LDA fit of a bulk lattice, in VASP (1 atoms): 46 s on 16 vCPUs (AMD EPYC).", "PBEsol relaxation of a slab, in VASP, 2 runs (48 to 67 atoms): 489 to 1,164 s each on 32 vCPUs (AMD EPYC, Intel Xeon).", "r²SCAN+rVV10 single point of a slab, in VASP, 3 runs (48 to 67 atoms): 469 to 5,450 s each on 32 vCPUs (AMD EPYC).", "PBEsol relaxation of a slab, in VASP, 11 runs (4 to 14 atoms): 57 to 825 s each on 16 vCPUs (AMD EPYC, Intel Xeon).", "r²SCAN+rVV10 single point of a slab, in VASP, 11 runs (4 to 14 atoms): 177 to 1,535 s each on 16 vCPUs (AMD EPYC, Intel Xeon).", "PBEsol single point of a slab, in VASP, 3 runs (48 to 67 atoms): 1,278 to 4,666 s each on 32 vCPUs (AMD EPYC).", "PBEsol single point of a slab, in VASP, 11 runs (4 to 14 atoms): 65 to 589 s each on 16 vCPUs (AMD EPYC, Intel Xeon).", "RPBE single point of a slab, in VASP (67 atoms): 2,762 s on 32 vCPUs (AMD EPYC).", "RPBE single point of a slab, in VASP, 11 runs (4 to 14 atoms): 51 to 589 s each on 16 vCPUs (AMD EPYC).", "LDA single point of a slab, in VASP (67 atoms): 2,515 s on 32 vCPUs (Intel Xeon).", "LDA single point of a slab, in VASP, 11 runs (4 to 14 atoms): 69 to 646 s each on 16 vCPUs (AMD EPYC, Intel Xeon)."]}